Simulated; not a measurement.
{"formula": "UCmO4", "space_group": "R-3m", "property": "refractive index and optical absorption", "method": {"name": "r²SCAN+U by independent particles, moved to HSE06's gap, without excitons, local fields, phonons or spin–orbit coupling", "program": "dft", "known_error": "We have no test on magnets, and in our tests on 54 other crystals with direct gaps over 1.2 eV, it missed the refractive index measured below the gap by 3% on average."}, "notes": ["Spin–orbit coupling, which is left out, splits a partly filled f shell, and may change the gap and this spectrum markedly.", "The onsets share the error of HSE06's gap. In our tests on four magnetic dioxides of actinides, HSE06 missed the measured gap by 0.3 eV on average.", "The remaining notes are on the crystal's structure and ground state.", "Nearly all the compounds of Cm from which the hull is built are copies of like elements' compounds, so a missing competing phase is likelier than usual.", "The ground state's moments on uranium are the spins alone, without the orbital moments that spin–orbit coupling brings. The real moments on uranium, and their order, may be quite different, or they may vanish.", "An order of f orbitals can distort a crystal far more here than it really does.", "In our tests on UO₂, CeO₂ and CeF₃, the gap in r²SCAN+U was about 1 to 3 eV too narrow (against the measured gaps in Chen and Kaltsoyannis, J. Phys. Chem. C 126, 11426, 2022; Lukens et al., Chemical Science, 2023; and Itoh et al., Journal of Luminescence, 2009).", "With spin–orbit coupling a gap in r²SCAN+U is usually too narrow, so it needn't be nearer the real one than the gap without.", "r²SCAN+U can choose the wrong magnetic order, or give one to a crystal that really has none."], "caution": "Some of these results are doubtful; see the notes after them.", "structure": {"cell": {"a": 3.909, "c": 18.353}, "sites": [["U", "3a", 0, 0, 0], ["Cm", "3b", 0, 0, 0.5], ["O", "6c", 0, 0, 0.1165], ["O", "6c", 0, 0, 0.3665]], "relaxed_in": "r²SCAN+U (U = 1 eV on uranium)", "starting_structure": "a guess, made by putting other elements into another crystal's structure, with its cell estimated from like compounds, by learned potentials and a fit to DFT's volumes"}, "values": {"refractive_index_at_long_wavelengths": 2.28, "electronic_permittivity": 5.19, "refractive_index_at_589_nm": 2.36, "refractive_index_at_589_nm_by_polarisation": {"across c": 2.33, "along c": 2.42}, "birefringence_at_long_wavelengths": 0.143, "birefringence_at_589_nm": 0.158, "abbe_number": 17, "onset_of_direct_absorption_at_1_per_μm_eV": 2.96, "onset_above_band_gap_eV": 0.25, "onset_of_direct_absorption_at_10_per_μm_eV": 4.04, "direct_absorption_at_589_nm_per_μm": 0, "efficiency_of_an_ideal_solar_cell_0.5_μm_thick_by_direct_absorption_percent": 4.7}, "ground_state": {"method": "r²SCAN+U", "program": "dft", "energy_above_hull_meV_per_atom": 0, "magnetic_order": "antiferromagnetic"}, "notes_on_the_results": {"notes": ["Every transition is moved up by 1.35 eV, which makes the least direct gap 2.87 eV, as in HSE06. The band gap in HSE06 is 2.71 eV, and without phonons nothing is absorbed between the two.", "The transition across r²SCAN+U's least direct gap is forbidden or nearly so: its Kane energy 2|p|²/m is under 0.01 eV. No transition at that point up to 3.0 eV higher has a mean Kane energy of 1 eV.", "Some polarisation reaches 1 per μm at 2.91 eV, and at 3.14 eV all of them do, a spread of 0.23 eV. By axis, it is first reached at 2.94 eV across c and 3.14 eV along c.", "Up to 10 eV, the mean ε₂, smoothed by 0.1 eV, has peaks of 0.59 at 3.1 eV, 3.8 at 5.2 eV, 4.0 at 6.4 eV and 4.4 at 8.2 eV.", "Sunlight (AM1.5G) offers 3.9 mA/cm² above the band gap of 2.71 eV, of which a film 500 nm thick on a mirror, with no reflection at its front, absorbs 2.1 by direct transitions. With only the radiative loss of a perfect absorber with that gap, a film's efficiency would be 4.7%.", "In a magnet one shift for all transitions is crude, and those within an ion's own shell, which colour many such crystals, are missing. Its magnetic order, with its orbitals, has less symmetry than the given structure, and so adds to any difference between polarisations. Domains, or warmth, would average that part out. With uranium and Cm, spin–orbit coupling could lower the edge by anything from almost nothing to about 1.2 eV, and no value from this spectrum is corrected for that. If p, d or f levels of uranium and Cm form a band edge, spin–orbit coupling mixes them, which can brighten a weak or forbidden transition, though not one that parity forbids, and can shrink the spread between polarisations. r²SCAN+U misplaces the f levels of uranium and Cm, so the transitions from or to them are unreliable.", "The order of its spins splits polarisations that the given structure makes alike, so the spread of the onsets is unsure, and the birefringence may owe something to that order.", "The remaining notes are on the crystal's structure and ground state.", "An order of the f orbitals strains the crystal by up to 2.0% and shifts atoms by up to 0.02 Å, which is averaged out in the structure that is given."]}, "run_times": {"this_property": ["HSE06 single point with band energies, 2 runs (12 atoms, 48 k-points, bands at 4 k-points, spin-polarised): 5.4 to 13 min each on 16 vCPUs (Intel Xeon).", "PBEsol+U single point, 2 runs (12 atoms, 16 k-points, spin-polarised): 14 to 19 s each on 4 vCPUs.", "PBEsol+U search for the lowest filling of the orbitals (12 atoms, 16 k-points, spin-polarised, light settings): 96 s on 4 vCPUs (Intel Xeon).", "r²SCAN+U single point with independent-particle optics, 2 runs (12 atoms, 250 k-points, spin-polarised): 82 s (1 k-point for the optics, 66 empty bands) and 20 min (84 empty bands, k·p interpolation between the k-points) on 16 vCPUs (Intel Xeon).", "Together these used 11 vCPU-hours."]}}